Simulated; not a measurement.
{"material": "amorphous Al₀.₇Si₀.₃O₁N₀.₄₃ on GaN", "family": "amorphous insulators on GaN and silicon carbide", "design": {"channel": "GaN", "host": "Al", "guest": "Si", "share": 0.3, "nitrogen": 0.3}, "what": "one periodic stack of amorphous Al₀.₇Si₀.₃O₁N₀.₄₃ and GaN(0001), with two interfaces", "formula": "Al37Ga120H18N145O59Si16", "method": "Quenched from the melt with the learned potential PET-MAD, and partly relaxed in r²SCAN with the channel's inner planes held. The barriers use this stack's line-up, HSE06 edges for the channel, and dielectric-dependent PBE0 edges for the vibrating glass. The channel is two mirrored halves, whose backs are capped with hydrogen and face each other across a gap.", "check_against_measurements": {"summary": "Barriers for holes were compared with 18 photoemission values from three groups, mostly of simple oxides on GaN. A change of insulator within one group's values was 0.63 eV off, against 1.03 eV for predicting no change, but among the metal oxides alone it was hardly better than predicting no change. Barriers for electrons failed the same check (1.6 eV off, no better than no change), and oxynitrides, the interface's own dipole and the other properties are unchecked.", "properties": {"barrier for holes": {"bar": "missed, with an error in a change of 0.63 eV, where 0.5 was allowed and predicting no change gives 1.03", "least_change_taken_as_resolved": "0.65 eV"}}, "failed": {"barrier for electrons": "an error in a change of 1.63 eV, against a bar of 0.50 and 1.60 for predicting no change"}}, "known_limit": "Against 12 measured cases on GaN and SiC, ten of this method's conduction edges were within about 0.8 eV, as often high as low. MgO's was about 3 eV too low, and that of an oxide of Al and Ti 1.5 eV too high. So a change in the barrier for electrons between insulators was no better than predicting none.", "caveats": ["By our own rule, a cell is partly crystallised if its cations' strongest Bragg peak is over half a perfect crystal's. Glassy ones have 0.15 to 0.4 of it, and some lie between.", "The hybrid's gaps of these glasses can miss those of real films by about 2 eV either way. Silica's is 9.9 eV against a measured 8.9 (Afanas'ev and Stesmans, 2000), and MgO's barriers on GaN are 2.3 eV for holes and 0.1 for electrons, against a measured 1.2 and 2.8 (Supardan and colleagues, 2019)."], "against_photoemission": "This very pair wasn't compared. In the check's Al₂O₃ on GaN, the insulator's conduction edge over the channel's valence edge is 0.13 eV above the median of 3 series of measurements (whose values span 0.8 eV), and the barrier for holes is within 0.1 eV of the median of 2 series of measurements (whose values span 0.8 eV). Nitrogen moves the valence edge, and this design may miss by another amount.", "quench_ps": 13.8, "partly_crystallised": false, "strongest_bragg_peak_of_the_cations": 0.235, "barriers_ev": {"electrons": 2.378, "holes": 0.59}, "r2scan_gap_at_one_k_point_ev": 1.501, "largest_force_left_ev_angstrom": 0.067, "structure_from_learned_potential": {"lattice_angstrom": [[9.567, 5.524, 0.0], [-9.567, 5.524, 0.0], [0.0, 0.0, 45.59]], "sites_fractional": [["Ga", 0.0046, 0.5118, 0.6112], ["Ga", 0.169, 0.8369, 0.6132], ["Ga", 0.0073, 0.0063, 0.612], ["Ga", 0.1619, 0.3385, 0.615], ["Ga", 0.3366, 0.673, 0.6132], ["Ga", 0.3352, 0.1649, 0.6191], ["Ga", 0.4953, 0.4995, 0.6171], ["Ga", 0.6702, 0.8378, 0.6138], ["Ga", 0.5076, 0.006, 0.6161], ["Ga", 0.6835, 0.3374, 0.614], ["Ga", 0.8238, 0.6646, 0.6187], ["Ga", 0.8395, 0.1671, 0.6144], ["N", 0.1731, 0.6751, 0.5993], ["N", 0.3373, 0.0034, 0.6019], ["N", 0.1781, 0.1779, 0.6007], ["N", 0.3335, 0.5039, 0.6013], ["N", 0.5019, 0.8376, 0.6008], ["N", 0.5073, 0.3352, 0.605], ["N", 0.6608, 0.6655, 0.602], ["N", 0.8392, 0.0024, 0.5994], ["N", 0.674, 0.1702, 0.6], ["N", 0.8366, 0.5105, 0.6001], ["N", 0.9963, 0.83, 0.6026], ["N", 0.9972, 0.3393, 0.5996], ["Ga", 0.168, 0.668, 0.557], ["Ga", 0.3347, 0.0014, 0.5588], ["Ga", 0.1694, 0.169, 0.5584], ["Ga", 0.3335, 0.5001, 0.5584], ["Ga", 0.5004, 0.8344, 0.5582], ["Ga", 0.5004, 0.3332, 0.5598], ["Ga", 0.6659, 0.6661, 0.559], ["Ga", 0.8339, 0.0006, 0.5575], ["Ga", 0.6678, 0.167, 0.5579], ["Ga", 0.8332, 0.5017, 0.5578], ["Ga", 0.9983, 0.8316, 0.5588], ["Ga", 0.9992, 0.3331, 0.5576], ["N", 0.0, 0.5, 0.5444], ["N", 0.1667, 0.8333, 0.5444], ["N", 0.0, 0.0, 0.5444], ["N", 0.1667, 0.3333, 0.5444], ["N", 0.3333, 0.6667, 0.5444], ["N", 0.3333, 0.1667, 0.5444], ["N", 0.5, 0.5, 0.5444], ["N", 0.6667, 0.8333, 0.5444], ["N", 0.5, 0.0, 0.5444], ["N", 0.6667, 0.3333, 0.5444], ["N", 0.8333, 0.6667, 0.5444], ["N", 0.8333, 0.1667, 0.5444], ["Ga", 0.0, 0.5, 0.5015], ["Ga", 0.1667, 0.8333, 0.5015], ["Ga", 0.0, 0.0, 0.5015], ["Ga", 0.1667, 0.3333, 0.5015], ["Ga", 0.3333, 0.6667, 0.5015], ["Ga", 0.3333, 0.1667, 0.5015], ["Ga", 0.5, 0.5, 0.5015], ["Ga", 0.6667, 0.8333, 0.5015], ["Ga", 0.5, 0.0, 0.5015], ["Ga", 0.6667, 0.3333, 0.5015], ["Ga", 0.8333, 0.6667, 0.5015], ["Ga", 0.8333, 0.1667, 0.5015], ["N", 0.1667, 0.6667, 0.4875], ["N", 0.3333, 1.0, 0.4875], ["N", 0.1667, 0.1667, 0.4875], ["N", 0.3333, 0.5, 0.4875], ["N", 0.5, 0.8333, 0.4875], ["N", 0.5, 0.3333, 0.4875], ["N", 0.6667, 0.6667, 0.4875], ["N", 0.8333, 1.0, 0.4875], ["N", 0.6667, 0.1667, 0.4875], ["N", 0.8333, 0.5, 0.4875], ["N", 0.0, 0.8333, 0.4875], ["N", 1.0, 0.3333, 0.4875], ["Ga", 0.1667, 0.6667, 0.4445], ["Ga", 0.3333, 1.0, 0.4445], ["Ga", 0.1667, 0.1667, 0.4445], ["Ga", 0.3333, 0.5, 0.4445], ["Ga", 0.5, 0.8333, 0.4445], ["Ga", 0.5, 0.3333, 0.4445], ["Ga", 0.6667, 0.6667, 0.4445], ["Ga", 0.8333, 1.0, 0.4445], ["Ga", 0.6667, 0.1667, 0.4445], ["Ga", 0.8333, 0.5, 0.4445], ["Ga", 0.0, 0.8333, 0.4445], ["Ga", 1.0, 0.3333, 0.4445], ["N", 0.0, 0.5, 0.4305], ["N", 0.1667, 0.8333, 0.4305], ["N", 0.0, 0.0, 0.4305], ["N", 0.1667, 0.3333, 0.4305], ["N", 0.3333, 0.6667, 0.4305], ["N", 0.3333, 0.1667, 0.4305], ["N", 0.5, 0.5, 0.4305], ["N", 0.6667, 0.8333, 0.4305], ["N", 0.5, 0.0, 0.4305], ["N", 0.6667, 0.3333, 0.4305], ["N", 0.8333, 0.6667, 0.4305], ["N", 0.8333, 0.1667, 0.4305], ["Ga", 0.0, 0.5, 0.3876], ["Ga", 0.1667, 0.8333, 0.3876], ["Ga", 0.0, 0.0, 0.3876], ["Ga", 0.1667, 0.3333, 0.3876], ["Ga", 0.3333, 0.6667, 0.3876], ["Ga", 0.3333, 0.1667, 0.3876], ["Ga", 0.5, 0.5, 0.3876], ["Ga", 0.6667, 0.8333, 0.3876], ["Ga", 0.5, 0.0, 0.3876], ["Ga", 0.6667, 0.3333, 0.3876], ["Ga", 0.8333, 0.6667, 0.3876], ["Ga", 0.8333, 0.1667, 0.3876], ["N", 0.1667, 0.6667, 0.3735], ["N", 0.3333, 1.0, 0.3735], ["N", 0.1667, 0.1667, 0.3735], ["N", 0.3333, 0.5, 0.3735], ["N", 0.5, 0.8333, 0.3735], ["N", 0.5, 0.3333, 0.3735], ["N", 0.6667, 0.6667, 0.3735], ["N", 0.8333, 1.0, 0.3735], ["N", 0.6667, 0.1667, 0.3735], ["N", 0.8333, 0.5, 0.3735], ["N", 0.0, 0.8333, 0.3735], ["N", 1.0, 0.3333, 0.3735], ["H", 0.3333, 1.0, 0.3511], ["H", 0.1667, 0.1667, 0.3511], ["H", 0.3333, 0.5, 0.3511], ["H", 0.5, 0.8333, 0.3511], ["H", 0.6667, 0.6667, 0.3511], ["H", 0.6667, 0.1667, 0.3511], ["H", 0.8333, 0.5, 0.3511], ["H", 0.0, 0.8333, 0.3511], ["H", 1.0, 0.3333, 0.3511], ["Ga", 0.002, 0.5008, 0.999], ["Ga", 0.1683, 0.8273, 0.9981], ["Ga", 0.0027, 0.9952, 0.9999], ["Ga", 0.1703, 0.3303, 0.9981], ["Ga", 0.3389, 0.6629, 0.0024], ["Ga", 0.3293, 0.1605, 0.9997], ["Ga", 0.5004, 0.4964, 0.0011], ["Ga", 0.6705, 0.8341, 0.0003], ["Ga", 0.4995, 0.9977, 0.0007], ["Ga", 0.6638, 0.3215, 0.9987], ["Ga", 0.8335, 0.6648, 0.0019], ["Ga", 0.8331, 0.1618, 0.9996], ["N", 0.1696, 0.6633, 0.0137], ["N", 0.3303, 0.9947, 0.0142], ["N", 0.1658, 0.1631, 0.0143], ["N", 0.3353, 0.4954, 0.0149], ["N", 0.5043, 0.8339, 0.015], ["N", 0.5, 0.3286, 0.0134], ["N", 0.6653, 0.664, 0.0147], ["N", 0.8374, 0.9992, 0.0144], ["N", 0.6676, 0.1628, 0.0149], ["N", 0.8298, 0.4933, 0.0128], ["N", 0.0031, 0.8258, 0.0147], ["N", 0.0017, 0.3324, 0.0118], ["Ga", 0.1667, 0.6669, 0.0567], ["Ga", 0.3325, 0.999, 0.0567], ["Ga", 0.1665, 0.1663, 0.0567], ["Ga", 0.3333, 0.4988, 0.0573], ["Ga", 0.5012, 0.8341, 0.0573], ["Ga", 0.5001, 0.3323, 0.0566], ["Ga", 0.6662, 0.6666, 0.0573], ["Ga", 0.8342, 0.0002, 0.0568], ["Ga", 0.6669, 0.1663, 0.0571], ["Ga", 0.8326, 0.4986, 0.0564], ["Ga", 0.0012, 0.8329, 0.0571], ["Ga", 0.0006, 0.3332, 0.0558], ["N", 0.0, 0.5, 0.071], ["N", 0.1667, 0.8333, 0.071], ["N", 0.0, 0.0, 0.071], ["N", 0.1667, 0.3333, 0.071], ["N", 0.3333, 0.6667, 0.071], ["N", 0.3333, 0.1667, 0.071], ["N", 0.5, 0.5, 0.071], ["N", 0.6667, 0.8333, 0.071], ["N", 0.5, 0.0, 0.071], ["N", 0.6667, 0.3333, 0.071], ["N", 0.8333, 0.6667, 0.071], ["N", 0.8333, 0.1667, 0.071], ["Ga", 0.0, 0.5, 0.1139], ["Ga", 0.1667, 0.8333, 0.1139], ["Ga", 0.0, 0.0, 0.1139], ["Ga", 0.1667, 0.3333, 0.1139], ["Ga", 0.3333, 0.6667, 0.1139], ["Ga", 0.3333, 0.1667, 0.1139], ["Ga", 0.5, 0.5, 0.1139], ["Ga", 0.6667, 0.8333, 0.1139], ["Ga", 0.5, 0.0, 0.1139], ["Ga", 0.6667, 0.3333, 0.1139], ["Ga", 0.8333, 0.6667, 0.1139], ["Ga", 0.8333, 0.1667, 0.1139], ["N", 0.1667, 0.6667, 0.128], ["N", 0.3333, 1.0, 0.128], ["N", 0.1667, 0.1667, 0.128], ["N", 0.3333, 0.5, 0.128], ["N", 0.5, 0.8333, 0.128], ["N", 0.5, 0.3333, 0.128], ["N", 0.6667, 0.6667, 0.128], ["N", 0.8333, 1.0, 0.128], ["N", 0.6667, 0.1667, 0.128], ["N", 0.8333, 0.5, 0.128], ["N", 0.0, 0.8333, 0.128], ["N", 1.0, 0.3333, 0.128], ["Ga", 0.1667, 0.6667, 0.1709], ["Ga", 0.3333, 1.0, 0.1709], ["Ga", 0.1667, 0.1667, 0.1709], ["Ga", 0.3333, 0.5, 0.1709], ["Ga", 0.5, 0.8333, 0.1709], ["Ga", 0.5, 0.3333, 0.1709], ["Ga", 0.6667, 0.6667, 0.1709], ["Ga", 0.8333, 1.0, 0.1709], ["Ga", 0.6667, 0.1667, 0.1709], ["Ga", 0.8333, 0.5, 0.1709], ["Ga", 0.0, 0.8333, 0.1709], ["Ga", 1.0, 0.3333, 0.1709], ["N", 0.0, 0.5, 0.1849], ["N", 0.1667, 0.8333, 0.1849], ["N", 0.0, 0.0, 0.1849], ["N", 0.1667, 0.3333, 0.1849], ["N", 0.3333, 0.6667, 0.1849], ["N", 0.3333, 0.1667, 0.1849], ["N", 0.5, 0.5, 0.1849], ["N", 0.6667, 0.8333, 0.1849], ["N", 0.5, 0.0, 0.1849], ["N", 0.6667, 0.3333, 0.1849], ["N", 0.8333, 0.6667, 0.1849], ["N", 0.8333, 0.1667, 0.1849], ["Ga", 0.0, 0.5, 0.2279], ["Ga", 0.1667, 0.8333, 0.2279], ["Ga", 0.0, 0.0, 0.2279], ["Ga", 0.1667, 0.3333, 0.2279], ["Ga", 0.3333, 0.6667, 0.2279], ["Ga", 0.3333, 0.1667, 0.2279], ["Ga", 0.5, 0.5, 0.2279], ["Ga", 0.6667, 0.8333, 0.2279], ["Ga", 0.5, 0.0, 0.2279], ["Ga", 0.6667, 0.3333, 0.2279], ["Ga", 0.8333, 0.6667, 0.2279], ["Ga", 0.8333, 0.1667, 0.2279], ["N", 0.1667, 0.6667, 0.2419], ["N", 0.3333, 1.0, 0.2419], ["N", 0.1667, 0.1667, 0.2419], ["N", 0.3333, 0.5, 0.2419], ["N", 0.5, 0.8333, 0.2419], ["N", 0.5, 0.3333, 0.2419], ["N", 0.6667, 0.6667, 0.2419], ["N", 0.8333, 1.0, 0.2419], ["N", 0.6667, 0.1667, 0.2419], ["N", 0.8333, 0.5, 0.2419], ["N", 0.0, 0.8333, 0.2419], ["N", 1.0, 0.3333, 0.2419], ["H", 0.3333, 1.0, 0.2643], ["H", 0.1667, 0.1667, 0.2643], ["H", 0.3333, 0.5, 0.2643], ["H", 0.5, 0.8333, 0.2643], ["H", 0.6667, 0.6667, 0.2643], ["H", 0.6667, 0.1667, 0.2643], ["H", 0.8333, 0.5, 0.2643], ["H", 0.0, 0.8333, 0.2643], ["H", 1.0, 0.3333, 0.2643], ["N", 0.041, 0.5505, 0.7547], ["Si", 0.717, 0.2571, 0.7686], ["O", 0.2025, 0.6587, 0.9163], ["O", 0.669, 0.7026, 0.7102], ["O", 0.8642, 0.4737, 0.8653], ["N", 0.3634, 0.6464, 0.8674], ["N", 0.6458, 0.3041, 0.9548], ["Al", 0.6238, 0.8652, 0.8285], ["N", 0.8567, 0.1568, 0.6572], ["Al", 0.2485, 0.4925, 0.8427], ["O", 0.2238, 0.0473, 0.7737], ["O", 0.1498, 0.0007, 0.9027], ["O", 0.163, 0.6634, 0.703], ["O", 0.9509, 0.7146, 0.7581], ["N", 0.8648, 0.2178, 0.8557], ["Si", 0.5117, 0.7612, 0.8863], ["O", 0.0347, 0.5491, 0.6522], ["O", 0.1916, 0.9855, 0.7142], ["N", 0.3315, 0.1519, 0.957], ["O", 0.7853, 0.6018, 0.8037], ["Al", 0.5174, 0.6907, 0.941], ["N", 0.1058, 0.4782, 0.8652], ["O", 0.6864, 0.9866, 0.7013], ["Al", 0.4148, 0.3179, 0.6783], ["O", 0.0584, 0.0406, 0.6506], ["O", 0.3, 0.8654, 0.759], ["Al", 0.3553, 0.8178, 0.9421], ["N", 0.4946, 0.8276, 0.9186], ["O", 0.6057, 0.1389, 0.8462], ["O", 0.2811, 0.3191, 0.768], ["O", 0.4008, 0.3556, 0.7156], ["O", 0.1541, 0.448, 0.8043], ["N", 0.0645, 0.1728, 0.8047], ["Si", 0.9358, 0.376, 0.8742], ["O", 0.511, 0.4937, 0.9571], ["Al", 0.456, 0.123, 0.8293], ["O", 0.968, 0.8668, 0.8036], ["Al", 0.2843, 0.4936, 0.6707], ["Al", 0.6437, 0.9832, 0.9401], ["N", 0.3721, 0.3316, 0.9029], ["Al", 0.5519, 0.3428, 0.7275], ["O", 0.4706, 0.0321, 0.7137], ["O", 0.3034, 0.6593, 0.6558], ["Si", 0.8389, 0.8322, 0.947], ["Al", 0.3563, 0.2187, 0.7777], ["Al", 0.1507, 0.9745, 0.6737], ["O", 0.3587, 0.9589, 0.8138], ["Si", 0.6938, 0.0115, 0.666], ["Al", 0.6135, 0.739, 0.7445], ["O", 0.2125, 0.7687, 0.8626], ["Al", 0.9695, 0.8991, 0.8842], ["N", 0.4925, 0.0012, 0.9589], ["Al", 0.8835, 0.5416, 0.7397], ["N", 0.7627, 0.617, 0.6587], ["Al", 0.4575, 0.9174, 0.7828], ["N", 0.1819, 0.8197, 0.9538], ["Al", 0.675, 0.4898, 0.9455], ["O", 0.4195, 0.4576, 0.6574], ["Si", 0.1694, 0.681, 0.6689], ["N", 0.9535, 0.8678, 0.6941], ["Al", 0.2809, 0.7864, 0.8272], ["O", 0.785, 0.3742, 0.6529], ["O", 0.0931, 0.3402, 0.7507], ["N", 0.8423, 0.3296, 0.7944], ["O", 0.372, 0.6805, 0.9626], ["O", 0.9453, 0.393, 0.7034], ["O", 0.7196, 0.1727, 0.7395], ["Al", 0.4739, 0.6282, 0.8008], ["O", 0.6917, 0.1137, 0.9115], ["Al", 0.0194, 0.4886, 0.7932], ["Al", 0.1248, 0.732, 0.7678], ["O", 0.6322, 0.7102, 0.8232], ["O", 0.5912, 0.1188, 0.7876], ["O", 0.916, 0.3663, 0.9096], ["Al", 0.3382, 0.3262, 0.9421], ["Si", 0.8463, 0.5794, 0.888], ["O", 0.8012, 0.6646, 0.9602], ["Al", 0.9446, 0.3567, 0.6667], ["O", 0.8471, 0.8392, 0.9122], ["N", 0.6293, 0.8976, 0.8668], ["Si", 0.1387, 0.3146, 0.7834], ["N", 0.3377, 0.1362, 0.662], ["Al", 0.3188, 0.0161, 0.7405], ["O", 0.5857, 0.4833, 0.8544], ["Al", 0.7295, 0.6335, 0.837], ["Si", 0.2147, 0.6412, 0.8799], ["Si", 0.6084, 0.021, 0.7266], ["O", 0.5473, 0.6423, 0.9038], ["O", 0.763, 0.0278, 0.8154], ["O", 0.685, 0.8711, 0.6528], ["Si", 0.856, 0.7415, 0.7836], ["O", 0.709, 0.3932, 0.7506], ["Si", 0.8015, 0.7198, 0.6913], ["Al", 0.7873, 0.2654, 0.9344], ["O", 0.2102, 0.3406, 0.9598], ["Al", 0.1587, 0.9801, 0.9424], ["O", 0.2496, 0.4784, 0.7085], ["O", 0.4421, 0.1121, 0.9099], ["O", 0.9842, 0.9971, 0.7507], ["Al", 0.5403, 0.4813, 0.8928], ["N", 0.7003, 0.5003, 0.9074], ["O", 0.8199, 0.5681, 0.7057], ["O", 0.9917, 0.5301, 0.9588], ["Al", 0.0325, 0.1691, 0.6696], ["O", 0.7976, 0.1458, 0.9596], ["N", 0.997, 0.9523, 0.9602], ["Al", 0.7519, 0.1864, 0.8212], ["O", 0.1749, 0.8277, 0.6565], ["N", 0.5595, 0.0371, 0.6555], ["O", 0.4686, 0.2715, 0.8073], ["Al", 0.2266, 0.3238, 0.7277], ["Al", 0.3234, 0.1521, 0.8923], ["O", 0.9798, 0.6683, 0.9102], ["O", 0.7501, 0.7764, 0.7674], ["O", 0.4755, 0.6061, 0.7636], ["Al", 0.0583, 0.0236, 0.7853], ["Al", 0.4351, 0.3517, 0.8377], ["O", 0.4486, 0.1958, 0.7489], ["Si", 0.0736, 0.6583, 0.9363], ["O", 0.1279, 0.6772, 0.8047], ["N", 0.6868, 0.8369, 0.9579], ["N", 0.4426, 0.7806, 0.8089], ["Si", 0.7433, 0.4666, 0.6752], ["O", 0.8603, 0.7083, 0.8657], ["O", 0.366, 0.1794, 0.8543], ["N", 0.1234, 0.3517, 0.6552], ["O", 0.3717, 0.4607, 0.8236], ["Al", 0.4925, 0.1236, 0.6779], ["Al", 0.1008, 0.4889, 0.7236], ["Si", 0.4807, 0.1435, 0.9444], ["O", 0.969, 0.0098, 0.859], ["N", 0.5877, 0.3275, 0.6882], ["Al", 0.935, 0.108, 0.8357], ["Al", 0.6885, 0.081, 0.8741], ["O", 0.5605, 0.8941, 0.7504], ["Si", 0.0389, 0.0014, 0.7188], ["N", 0.1075, 0.1658, 0.7046]]}, "structure_after_r2scan": {"lattice_angstrom": [[9.567, 5.524, 0.0], [-9.567, 5.524, 0.0], [0.0, 0.0, 45.59]], "sites_fractional": [["Ga", 0.0038, 0.5107, 0.6113], ["Ga", 0.1681, 0.8359, 0.6134], ["Ga", 0.0058, 0.0045, 0.6124], ["Ga", 0.1604, 0.3367, 0.6153], ["Ga", 0.3358, 0.672, 0.6136], ["Ga", 0.3339, 0.1634, 0.6195], ["Ga", 0.4939, 0.498, 0.6175], ["Ga", 0.669, 0.8368, 0.6141], ["Ga", 0.5065, 0.0052, 0.6163], ["Ga", 0.6828, 0.3363, 0.6144], ["Ga", 0.8224, 0.6625, 0.6191], ["Ga", 0.8381, 0.1657, 0.6147], ["N", 0.1725, 0.6743, 0.5995], ["N", 0.3362, 0.0023, 0.6019], ["N", 0.1767, 0.1762, 0.6009], ["N", 0.3324, 0.5028, 0.6015], ["N", 0.5009, 0.8366, 0.6009], ["N", 0.5065, 0.3342, 0.6052], ["N", 0.66, 0.6645, 0.6023], ["N", 0.8382, 0.0012, 0.5995], ["N", 0.6732, 0.1694, 0.6001], ["N", 0.8359, 0.5092, 0.6002], ["N", 0.9956, 0.8287, 0.6026], ["N", 0.9962, 0.3383, 0.5997], ["Ga", 0.168, 0.668, 0.5572], ["Ga", 0.3346, 0.0014, 0.5589], ["Ga", 0.1694, 0.169, 0.5586], ["Ga", 0.3333, 0.5, 0.5587], ["Ga", 0.5002, 0.8342, 0.5584], ["Ga", 0.5003, 0.3331, 0.56], ["Ga", 0.6658, 0.666, 0.5592], ["Ga", 0.8338, 0.0005, 0.5576], ["Ga", 0.6678, 0.167, 0.5581], ["Ga", 0.833, 0.5017, 0.558], ["Ga", 0.9981, 0.8314, 0.5589], ["Ga", 0.9991, 0.333, 0.5577], ["N", 0.0, 0.5, 0.5444], ["N", 0.1667, 0.8333, 0.5444], ["N", 0.0, 0.0, 0.5444], ["N", 0.1667, 0.3333, 0.5444], ["N", 0.3333, 0.6667, 0.5444], ["N", 0.3333, 0.1667, 0.5444], ["N", 0.5, 0.5, 0.5444], ["N", 0.6667, 0.8333, 0.5444], ["N", 0.5, 0.0, 0.5444], ["N", 0.6667, 0.3333, 0.5444], ["N", 0.8333, 0.6667, 0.5444], ["N", 0.8333, 0.1667, 0.5444], ["Ga", 0.0, 0.5, 0.5015], ["Ga", 0.1667, 0.8333, 0.5015], ["Ga", 0.0, 0.0, 0.5015], ["Ga", 0.1667, 0.3333, 0.5015], ["Ga", 0.3333, 0.6667, 0.5015], ["Ga", 0.3333, 0.1667, 0.5015], ["Ga", 0.5, 0.5, 0.5015], ["Ga", 0.6667, 0.8333, 0.5015], ["Ga", 0.5, 0.0, 0.5015], ["Ga", 0.6667, 0.3333, 0.5015], ["Ga", 0.8333, 0.6667, 0.5015], ["Ga", 0.8333, 0.1667, 0.5015], ["N", 0.1667, 0.6667, 0.4875], ["N", 0.3333, 1.0, 0.4875], ["N", 0.1667, 0.1667, 0.4875], ["N", 0.3333, 0.5, 0.4875], ["N", 0.5, 0.8333, 0.4875], ["N", 0.5, 0.3333, 0.4875], ["N", 0.6667, 0.6667, 0.4875], ["N", 0.8333, 1.0, 0.4875], ["N", 0.6667, 0.1667, 0.4875], ["N", 0.8333, 0.5, 0.4875], ["N", 0.0, 0.8333, 0.4875], ["N", 1.0, 0.3333, 0.4875], ["Ga", 0.1667, 0.6667, 0.4445], ["Ga", 0.3333, 1.0, 0.4445], ["Ga", 0.1667, 0.1667, 0.4445], ["Ga", 0.3333, 0.5, 0.4445], ["Ga", 0.5, 0.8333, 0.4445], ["Ga", 0.5, 0.3333, 0.4445], ["Ga", 0.6667, 0.6667, 0.4445], ["Ga", 0.8333, 1.0, 0.4445], ["Ga", 0.6667, 0.1667, 0.4445], ["Ga", 0.8333, 0.5, 0.4445], ["Ga", 0.0, 0.8333, 0.4445], ["Ga", 1.0, 0.3333, 0.4445], ["N", 0.0, 0.5, 0.4305], ["N", 0.1667, 0.8333, 0.4305], ["N", 0.0, 0.0, 0.4305], ["N", 0.1667, 0.3333, 0.4305], ["N", 0.3333, 0.6667, 0.4305], ["N", 0.3333, 0.1667, 0.4305], ["N", 0.5, 0.5, 0.4305], ["N", 0.6667, 0.8333, 0.4305], ["N", 0.5, 0.0, 0.4305], ["N", 0.6667, 0.3333, 0.4305], ["N", 0.8333, 0.6667, 0.4305], ["N", 0.8333, 0.1667, 0.4305], ["Ga", 0.0, 0.5, 0.3876], ["Ga", 0.1667, 0.8333, 0.3876], ["Ga", 0.0, 0.0, 0.3876], ["Ga", 0.1667, 0.3333, 0.3876], ["Ga", 0.3333, 0.6667, 0.3876], ["Ga", 0.3333, 0.1667, 0.3876], ["Ga", 0.5, 0.5, 0.3876], ["Ga", 0.6667, 0.8333, 0.3876], ["Ga", 0.5, 0.0, 0.3876], ["Ga", 0.6667, 0.3333, 0.3876], ["Ga", 0.8333, 0.6667, 0.3876], ["Ga", 0.8333, 0.1667, 0.3876], ["N", 0.1667, 0.6667, 0.3735], ["N", 0.3333, 1.0, 0.3735], ["N", 0.1667, 0.1667, 0.3735], ["N", 0.3333, 0.5, 0.3735], ["N", 0.5, 0.8333, 0.3735], ["N", 0.5, 0.3333, 0.3735], ["N", 0.6667, 0.6667, 0.3735], ["N", 0.8333, 1.0, 0.3735], ["N", 0.6667, 0.1667, 0.3735], ["N", 0.8333, 0.5, 0.3735], ["N", 0.0, 0.8333, 0.3735], ["N", 1.0, 0.3333, 0.3735], ["H", 0.3333, 1.0, 0.3511], ["H", 0.1667, 0.1667, 0.3511], ["H", 0.3333, 0.5, 0.3511], ["H", 0.5, 0.8333, 0.3511], ["H", 0.6667, 0.6667, 0.3511], ["H", 0.6667, 0.1667, 0.3511], ["H", 0.8333, 0.5, 0.3511], ["H", 0.0, 0.8333, 0.3511], ["H", 1.0, 0.3333, 0.3511], ["Ga", 0.0, 0.5017, 0.9993], ["Ga", 0.1661, 0.8277, 0.9983], ["Ga", 0.0003, 0.9957, 0.0001], ["Ga", 0.1678, 0.3305, 0.9986], ["Ga", 0.3368, 0.6634, 0.0027], ["Ga", 0.3271, 0.1608, 0.0001], ["Ga", 0.4983, 0.4964, 0.0014], ["Ga", 0.6687, 0.8346, 0.0005], ["Ga", 0.4972, 0.9982, 0.0009], ["Ga", 0.6615, 0.3216, 0.9989], ["Ga", 0.8317, 0.6655, 0.002], ["Ga", 0.8307, 0.1622, 0.9998], ["N", 0.1679, 0.664, 0.0139], ["N", 0.3281, 0.9949, 0.0144], ["N", 0.1638, 0.1632, 0.0145], ["N", 0.3338, 0.4961, 0.015], ["N", 0.5028, 0.8345, 0.0151], ["N", 0.4981, 0.3288, 0.0136], ["N", 0.6637, 0.6644, 0.0148], ["N", 0.8355, 0.9998, 0.0145], ["N", 0.6655, 0.1632, 0.0151], ["N", 0.8279, 0.494, 0.013], ["N", 0.0011, 0.8261, 0.0149], ["N", 0.9996, 0.3331, 0.012], ["Ga", 0.1666, 0.667, 0.0568], ["Ga", 0.3322, 0.999, 0.0568], ["Ga", 0.1663, 0.1663, 0.0568], ["Ga", 0.3332, 0.499, 0.0573], ["Ga", 0.5011, 0.8343, 0.0573], ["Ga", 0.4999, 0.3324, 0.0567], ["Ga", 0.666, 0.6667, 0.0574], ["Ga", 0.834, 0.0003, 0.0569], ["Ga", 0.6666, 0.1664, 0.0572], ["Ga", 0.8323, 0.4987, 0.0565], ["Ga", 0.0011, 0.8328, 0.0571], ["Ga", 0.0003, 0.3333, 0.0559], ["N", 0.0, 0.5, 0.071], ["N", 0.1667, 0.8333, 0.071], ["N", 0.0, 0.0, 0.071], ["N", 0.1667, 0.3333, 0.071], ["N", 0.3333, 0.6667, 0.071], ["N", 0.3333, 0.1667, 0.071], ["N", 0.5, 0.5, 0.071], ["N", 0.6667, 0.8333, 0.071], ["N", 0.5, 0.0, 0.071], ["N", 0.6667, 0.3333, 0.071], ["N", 0.8333, 0.6667, 0.071], ["N", 0.8333, 0.1667, 0.071], ["Ga", 0.0, 0.5, 0.1139], ["Ga", 0.1667, 0.8333, 0.1139], ["Ga", 0.0, 0.0, 0.1139], ["Ga", 0.1667, 0.3333, 0.1139], ["Ga", 0.3333, 0.6667, 0.1139], ["Ga", 0.3333, 0.1667, 0.1139], ["Ga", 0.5, 0.5, 0.1139], ["Ga", 0.6667, 0.8333, 0.1139], ["Ga", 0.5, 0.0, 0.1139], ["Ga", 0.6667, 0.3333, 0.1139], ["Ga", 0.8333, 0.6667, 0.1139], ["Ga", 0.8333, 0.1667, 0.1139], ["N", 0.1667, 0.6667, 0.128], ["N", 0.3333, 1.0, 0.128], ["N", 0.1667, 0.1667, 0.128], ["N", 0.3333, 0.5, 0.128], ["N", 0.5, 0.8333, 0.128], ["N", 0.5, 0.3333, 0.128], ["N", 0.6667, 0.6667, 0.128], ["N", 0.8333, 1.0, 0.128], ["N", 0.6667, 0.1667, 0.128], ["N", 0.8333, 0.5, 0.128], ["N", 0.0, 0.8333, 0.128], ["N", 1.0, 0.3333, 0.128], ["Ga", 0.1667, 0.6667, 0.1709], ["Ga", 0.3333, 1.0, 0.1709], ["Ga", 0.1667, 0.1667, 0.1709], ["Ga", 0.3333, 0.5, 0.1709], ["Ga", 0.5, 0.8333, 0.1709], ["Ga", 0.5, 0.3333, 0.1709], ["Ga", 0.6667, 0.6667, 0.1709], ["Ga", 0.8333, 1.0, 0.1709], ["Ga", 0.6667, 0.1667, 0.1709], ["Ga", 0.8333, 0.5, 0.1709], ["Ga", 0.0, 0.8333, 0.1709], ["Ga", 1.0, 0.3333, 0.1709], ["N", 0.0, 0.5, 0.1849], ["N", 0.1667, 0.8333, 0.1849], ["N", 0.0, 0.0, 0.1849], ["N", 0.1667, 0.3333, 0.1849], ["N", 0.3333, 0.6667, 0.1849], ["N", 0.3333, 0.1667, 0.1849], ["N", 0.5, 0.5, 0.1849], ["N", 0.6667, 0.8333, 0.1849], ["N", 0.5, 0.0, 0.1849], ["N", 0.6667, 0.3333, 0.1849], ["N", 0.8333, 0.6667, 0.1849], ["N", 0.8333, 0.1667, 0.1849], ["Ga", 0.0, 0.5, 0.2279], ["Ga", 0.1667, 0.8333, 0.2279], ["Ga", 0.0, 0.0, 0.2279], ["Ga", 0.1667, 0.3333, 0.2279], ["Ga", 0.3333, 0.6667, 0.2279], ["Ga", 0.3333, 0.1667, 0.2279], ["Ga", 0.5, 0.5, 0.2279], ["Ga", 0.6667, 0.8333, 0.2279], ["Ga", 0.5, 0.0, 0.2279], ["Ga", 0.6667, 0.3333, 0.2279], ["Ga", 0.8333, 0.6667, 0.2279], ["Ga", 0.8333, 0.1667, 0.2279], ["N", 0.1667, 0.6667, 0.2419], ["N", 0.3333, 1.0, 0.2419], ["N", 0.1667, 0.1667, 0.2419], ["N", 0.3333, 0.5, 0.2419], ["N", 0.5, 0.8333, 0.2419], ["N", 0.5, 0.3333, 0.2419], ["N", 0.6667, 0.6667, 0.2419], ["N", 0.8333, 1.0, 0.2419], ["N", 0.6667, 0.1667, 0.2419], ["N", 0.8333, 0.5, 0.2419], ["N", 0.0, 0.8333, 0.2419], ["N", 1.0, 0.3333, 0.2419], ["H", 0.3333, 1.0, 0.2643], ["H", 0.1667, 0.1667, 0.2643], ["H", 0.3333, 0.5, 0.2643], ["H", 0.5, 0.8333, 0.2643], ["H", 0.6667, 0.6667, 0.2643], ["H", 0.6667, 0.1667, 0.2643], ["H", 0.8333, 0.5, 0.2643], ["H", 0.0, 0.8333, 0.2643], ["H", 1.0, 0.3333, 0.2643], ["N", 0.0365, 0.5495, 0.755], ["Si", 0.713, 0.2559, 0.7691], ["O", 0.1995, 0.66, 0.9167], ["O", 0.6668, 0.7002, 0.7108], ["O", 0.8595, 0.4731, 0.866], ["N", 0.3593, 0.6422, 0.8685], ["N", 0.642, 0.304, 0.9551], ["Al", 0.6186, 0.8643, 0.8289], ["N", 0.8536, 0.1536, 0.6572], ["Al", 0.2432, 0.4901, 0.8433], ["O", 0.2186, 0.0451, 0.7743], ["O", 0.1454, 0.0003, 0.9031], ["O", 0.1572, 0.6601, 0.703], ["O", 0.9472, 0.7147, 0.7592], ["N", 0.8605, 0.2171, 0.8562], ["Si", 0.5079, 0.7615, 0.8867], ["O", 0.0311, 0.5459, 0.6522], ["O", 0.1898, 0.9856, 0.7145], ["N", 0.3274, 0.1518, 0.9575], ["O", 0.7791, 0.5999, 0.8044], ["Al", 0.5139, 0.6942, 0.9411], ["N", 0.1019, 0.4768, 0.8659], ["O", 0.6842, 0.9874, 0.7016], ["Al", 0.41, 0.3149, 0.6788], ["O", 0.0543, 0.0367, 0.6511], ["O", 0.2968, 0.8644, 0.7595], ["Al", 0.351, 0.8185, 0.9422], ["N", 0.4909, 0.8295, 0.9189], ["O", 0.6012, 0.1402, 0.8469], ["O", 0.2763, 0.3171, 0.7684], ["O", 0.3965, 0.3541, 0.7159], ["O", 0.1491, 0.4459, 0.8048], ["N", 0.0599, 0.1714, 0.8052], ["Si", 0.9317, 0.3754, 0.8745], ["O", 0.5072, 0.4915, 0.9579], ["Al", 0.4505, 0.1217, 0.8301], ["O", 0.9606, 0.8662, 0.8046], ["Al", 0.2801, 0.491, 0.6712], ["Al", 0.6401, 0.9844, 0.9403], ["N", 0.3674, 0.332, 0.9035], ["Al", 0.5468, 0.341, 0.7282], ["O", 0.4679, 0.0308, 0.7141], ["O", 0.2992, 0.6561, 0.6559], ["Si", 0.8354, 0.8329, 0.9472], ["Al", 0.3509, 0.2164, 0.7784], ["Al", 0.1466, 0.9706, 0.6743], ["O", 0.3547, 0.9586, 0.8144], ["Si", 0.6899, 0.0097, 0.6663], ["Al", 0.6087, 0.7363, 0.7449], ["O", 0.2116, 0.7691, 0.8633], ["Al", 0.9655, 0.8983, 0.8843], ["N", 0.4883, 0.0016, 0.9592], ["Al", 0.8781, 0.5423, 0.7412], ["N", 0.7624, 0.6146, 0.6592], ["Al", 0.4544, 0.9171, 0.7835], ["N", 0.1784, 0.8208, 0.9541], ["Al", 0.6712, 0.4897, 0.9458], ["O", 0.4149, 0.454, 0.6575], ["Si", 0.1652, 0.6777, 0.669], ["N", 0.952, 0.8651, 0.6946], ["Al", 0.277, 0.7859, 0.8275], ["O", 0.7803, 0.3709, 0.6533], ["O", 0.089, 0.3396, 0.7511], ["N", 0.8383, 0.3294, 0.7948], ["O", 0.3694, 0.6823, 0.963], ["O", 0.9413, 0.3891, 0.7033], ["O", 0.7155, 0.1725, 0.7399], ["Al", 0.4679, 0.6272, 0.8012], ["O", 0.687, 0.1141, 0.9118], ["Al", 0.0154, 0.4872, 0.7937], ["Al", 0.1216, 0.7307, 0.7683], ["O", 0.6258, 0.7084, 0.8239], ["O", 0.5877, 0.1181, 0.788], ["O", 0.9122, 0.3667, 0.9101], ["Al", 0.3338, 0.3266, 0.9424], ["Si", 0.8413, 0.5788, 0.8884], ["O", 0.7976, 0.6656, 0.9606], ["Al", 0.941, 0.3534, 0.6668], ["O", 0.8448, 0.8391, 0.9125], ["N", 0.6251, 0.8977, 0.8673], ["Si", 0.1339, 0.3128, 0.784], ["N", 0.3346, 0.1337, 0.6623], ["Al", 0.3142, 0.0145, 0.7413], ["O", 0.5802, 0.4822, 0.855], ["Al", 0.723, 0.6321, 0.8375], ["Si", 0.2115, 0.6401, 0.8803], ["Si", 0.6055, 0.0199, 0.7271], ["O", 0.5436, 0.6432, 0.9047], ["O", 0.7576, 0.0273, 0.816], ["O", 0.6788, 0.868, 0.6531], ["Si", 0.8507, 0.7403, 0.7844], ["O", 0.7033, 0.3924, 0.7514], ["Si", 0.7996, 0.7169, 0.6921], ["Al", 0.7833, 0.2651, 0.9346], ["O", 0.2053, 0.3388, 0.9603], ["Al", 0.1543, 0.9804, 0.9425], ["O", 0.2438, 0.4758, 0.7087], ["O", 0.4363, 0.1114, 0.9104], ["O", 0.9804, 0.994, 0.7511], ["Al", 0.5352, 0.4819, 0.8933], ["N", 0.6954, 0.5004, 0.9078], ["O", 0.8152, 0.5656, 0.7066], ["O", 0.9896, 0.5328, 0.9593], ["Al", 0.0289, 0.1656, 0.67], ["O", 0.7933, 0.1464, 0.96], ["N", 0.9934, 0.9537, 0.9604], ["Al", 0.747, 0.1864, 0.8216], ["O", 0.1715, 0.8242, 0.6565], ["N", 0.5558, 0.0354, 0.6558], ["O", 0.4639, 0.2699, 0.8079], ["Al", 0.2222, 0.3227, 0.7283], ["Al", 0.3183, 0.1527, 0.8927], ["O", 0.9756, 0.6683, 0.9105], ["O", 0.7446, 0.7738, 0.7679], ["O", 0.47, 0.6042, 0.764], ["Al", 0.0527, 0.0215, 0.7859], ["Al", 0.4305, 0.3505, 0.8381], ["O", 0.4435, 0.1941, 0.7495], ["Si", 0.0706, 0.6597, 0.9365], ["O", 0.1238, 0.6757, 0.8051], ["N", 0.6839, 0.8384, 0.9581], ["N", 0.4378, 0.7795, 0.8095], ["Si", 0.7395, 0.4632, 0.676], ["O", 0.8551, 0.7075, 0.866], ["O", 0.3603, 0.1788, 0.8548], ["N", 0.1195, 0.3485, 0.6553], ["O", 0.3659, 0.4584, 0.8243], ["Al", 0.4889, 0.1213, 0.6785], ["Al", 0.0944, 0.4857, 0.7241], ["Si", 0.4763, 0.1434, 0.9447], ["O", 0.966, 0.0099, 0.8593], ["N", 0.5836, 0.3248, 0.6888], ["Al", 0.9294, 0.1064, 0.836], ["Al", 0.6839, 0.0809, 0.8743], ["O", 0.5575, 0.8929, 0.7508], ["Si", 0.0363, 0.9995, 0.7193], ["N", 0.1035, 0.1638, 0.7051]]}, "definitions": "The barrier for holes is the channel's valence edge less the insulator's, and that for electrons is the insulator's conduction edge less the channel's. By our own rule, the glass's valence edge passes over one filled level for every 20 anions, which in oxides usually puts it 0.2 to 0.7 eV under the highest, and with nitrogen can put it further. Its conduction edge passes over up to as many empty levels that are spread over fewer than ten atoms.", "run_times": ["r²SCAN and HSE06 on the channel's crystal (4 atoms): 11 s on 16 vCPUs (Intel Xeon).", "melt, quench and vibrations of the glass with PET-MAD, 6 runs (129 atoms): 1,195 to 3,846 s each on 4 vCPUs (AMD EPYC, Intel Xeon).", "r²SCAN relaxation of the glass in the DFT code, 6 runs (129 atoms): 140 to 285 s each on 16 vCPUs (AMD EPYC, Intel Xeon).", "levels of the glass in the DFT code, once with HSE06 and twice with dielectric-dependent PBE0, 6 runs (129 atoms): 256 to 453 s each on 16 vCPUs (AMD EPYC, Intel Xeon).", "melt and quench of the insulator on the channel with PET-MAD, 10 runs (305 atoms): 853 to 3,348 s each on 16 vCPUs (AMD EPYC, Intel Xeon).", "r²SCAN relaxation of the stack in the DFT code, 10 runs (395 atoms): 332 to 582 s each on 16 vCPUs (AMD EPYC, Intel Xeon)."]}